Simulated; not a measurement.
{"material": "amorphous Hf₅₈Sr₂₉Al₇Zr₆ oxide", "nominal_atomic_percent": {"Al": 2.62, "Hf": 21.68, "O": 62.62, "Sr": 10.84, "Zr": 2.24}, "how_its_cells_were_made": "The learned potential PET-MAD-S 1.6 cooled 6 melts of about 99 atoms (starting temperature 4200 to 4500 K) at 93 to 99 K/ps, with its pressure corrected to DFT's, to 45% of their starting temperature, and then to 300 K in a few ps. VASP, in r²SCAN+rVV10 without spin, then relaxed each glass's atoms and volume at 0 K. Springs kept the hot anions from pairing. So fast a quench leaves more disorder than a real glass has, and the composition may really crystallise or unmix.", "cell": "Number 2 of 6. One cell's values scatter about the glass's.", "atoms_in_the_cell": {"Al": 4, "Hf": 21, "O": 62, "Sr": 10, "Zr": 2}, "structure": {"method": "A learned potential's quench, last relaxed in r²SCAN+rVV10 by our DFT code.", "cubic_cell_side_angstrom": 11.173, "positions_angstrom": {"Al": [[3.09, 8.45, 10.24], [8.2, 1.39, 8.29], [7.38, 3.02, 5.74], [7.9, 4.11, 8.7]], "Hf": [[3.59, 4.04, 1.68], [10.06, 4.32, 6.49], [5.92, 8.26, 8.27], [6.64, 4.03, 2.06], [4.41, 2.73, 4.54], [9.97, 8.07, 3.23], [6.5, 0.35, 3.48], [1.13, 1.95, 2.21], [5.83, 0.33, 6.55], [8.96, 7.0, 8.35], [4.82, 3.02, 8.01], [9.47, 4.67, 3.06], [9.85, 10.04, 9.35], [2.42, 3.44, 10.0], [1.2, 0.1, 10.62], [4.03, 5.69, 6.24], [9.44, 10.57, 1.27], [3.54, 10.14, 1.45], [1.34, 5.68, 8.2], [1.09, 10.07, 4.1], [8.51, 9.67, 6.05]], "O": [[7.08, 7.1, 9.52], [10.79, 3.1, 2.96], [3.28, 4.49, 8.2], [2.64, 5.69, 2.26], [7.5, 8.03, 7.08], [5.14, 6.59, 7.67], [4.69, 6.95, 4.88], [1.9, 3.23, 0.78], [4.95, 4.56, 3.15], [4.03, 2.25, 9.61], [10.96, 1.15, 0.88], [8.31, 5.32, 7.15], [9.83, 0.81, 8.61], [9.75, 8.99, 7.55], [2.22, 0.41, 1.32], [8.03, 2.55, 9.7], [0.7, 10.38, 8.86], [5.41, 10.75, 1.86], [3.01, 2.57, 3.05], [2.85, 9.58, 3.22], [3.19, 4.18, 5.27], [0.62, 0.88, 3.83], [8.4, 10.76, 10.73], [2.32, 6.61, 6.56], [0.49, 8.16, 4.47], [7.32, 1.31, 5.37], [9.94, 10.82, 5.22], [6.67, 10.07, 5.02], [7.67, 5.68, 3.01], [10.77, 6.37, 7.54], [9.02, 5.17, 9.59], [4.71, 7.89, 9.91], [3.62, 4.99, 10.91], [6.14, 4.36, 8.94], [6.17, 2.35, 3.29], [8.55, 3.81, 1.42], [8.51, 3.51, 4.51], [8.74, 8.14, 4.72], [4.21, 1.84, 6.53], [8.46, 0.55, 2.76], [6.1, 5.75, 0.72], [10.44, 6.33, 2.21], [10.85, 9.78, 2.62], [10.34, 5.35, 4.83], [6.27, 1.58, 8.13], [5.0, 9.87, 7.41], [9.63, 8.0, 9.92], [0.93, 4.83, 9.97], [10.47, 2.41, 5.84], [3.02, 10.21, 10.5], [10.92, 9.96, 11.13], [1.89, 10.33, 5.87], [5.83, 3.88, 5.96], [3.15, 8.21, 0.86], [1.95, 7.44, 9.37], [4.79, 0.56, 4.6], [7.68, 10.89, 7.53], [5.31, 3.15, 0.86], [8.68, 8.77, 1.81], [8.35, 2.95, 7.26], [0.63, 3.98, 7.38], [1.23, 1.87, 9.66]], "Sr": [[6.17, 1.29, 10.75], [4.7, 6.96, 2.46], [10.13, 3.07, 10.67], [4.06, 9.29, 5.26], [0.81, 1.17, 7.24], [7.16, 6.37, 5.28], [1.2, 6.55, 0.52], [1.43, 5.81, 4.32], [0.91, 8.62, 7.19], [8.38, 6.72, 0.43]], "Zr": [[5.31, 5.85, 10.07], [9.81, 1.48, 4.3]]}}, "density": {"method": "The volume that VASP's r²SCAN+rVV10 gave after the learned potential's quench.", "known_error": "It was 4% from the measured density (root mean square) in 45 oxide glasses and dense films.", "g_per_cm3": 7.03}, "thermal_conductivity": {"method": "Calculated by the harmonic theory of Allen and Feldman, in r²SCAN+rVV10 without spin, by our plane-wave PAW DFT code. That relaxed the cell's atoms again at its volume, to 0.003 eV/Å, and found its force constants by perturbation theory, at 500 eV and Γ. They were interpolated to 4×4×4 wavevectors, with the long-ranged forces of the Born charges. A mode's diffusivity sums its couplings to the others by the heat flux, and we gave that sum's delta function a Gaussian's standard deviation of 1.1 meV, which is four spacings of the lower half of the modes. The modes have Bose–Einstein statistics, and the structure is frozen at every temperature. Anharmonicity, the long free paths of sound waves, any electrons' heat and a film's interfaces are left out.", "known_error": "It usually reads low, and it failed its check on films. For about 55 bulk oxide glasses at room temperature, it gave a median 0.8 of the measured value, and 0.65 to 1.1 for eight in ten. About a quarter of those were measured as diffusivities, which we multiplied by our own heat capacities. For 19 oxide and nitride films the median was 0.8 too, but that range was 0.5 to 1.6, and it predicted the changes between one laboratory's films no better than assuming none. In–Zn and In–Ga–Zn oxides read 0.45 to 0.75, and no oxide of Hf or Zr could be checked. Other temperatures are nearly unchecked, and the cold values can be much lower still, as Si₃N₄'s was at 100 K.", "cautions": ["Some of these results are doubtful; see the notes after them."], "at_300_k_w_per_m_k": 0.685, "along_x_y_and_z_at_300_k_w_per_m_k": [0.669, 0.692, 0.693], "by_temperature_w_per_m_k": {"100 K": 0.354, "150 K": 0.477, "200 K": 0.569, "250 K": 0.636, "300 K": 0.685, "400 K": 0.745, "500 K": 0.778, "600 K": 0.799}, "notes_on_the_results": {"cautions": ["In this cell, some interpolated modes away from Γ are imaginary, and are left out."]}}, "dielectric_response": {"method": "Perturbation theory in r²SCAN+rVV10 by our DFT code, on a shifted 2×2×2 mesh, with the ions' part from the harmonic modes at Γ. One soft mode can dominate that part in a cell.", "known_error": "These weren't themselves checked against measurements. In 356 oxide cells both constants were a median 2% above those of a method in VASP, whose static constant erred by about 25% against measured oxides. That one was 1.6 to 1.8 times too high for five of nine films with much La or Zr, and only 0.4 to 0.6 of the four highest measured constants, those of Nb₂O₅, SrTa₂O₆, LaLuO₃ and a bismuth borate.", "electronic_dielectric_constant": 3.72, "static_dielectric_constant": 16.5, "mean_born_charges_e": {"Al": 2.8, "Hf": 4.65, "O": -2.32, "Sr": 2.56, "Zr": 4.84}}, "run_times": ["r²SCAN+rVV10 relaxation, perturbation theory with a field and Allen–Feldman sums in our DFT code (99 atoms): 773 s on 16 vCPUs (AMD EPYC)."]}